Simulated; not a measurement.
{"formula": "Na3FeB4O9", "space_group": "P2_1/m", "property": "magnetic ground state among collinear orders", "method": {"name": "r²SCAN+U (U = 2.5 eV on Fe)", "program": "dft", "known_error": "On oxides and halides with a U in our tests, it told rightly whether a magnet has a net moment or is an antiferromagnet in 158 of 184, missed measured ordered moments by 0.3 μB on average, and gave an order to 10 of 11 that really have none. Its competing phases and elements may have used any of our builds. Put on one zero, their energies agreed within 0.13 meV per atom in nine of ten, but about one magnetic run in fifty ended in another state."}, "notes": ["The moments are spins alone, and a site's is that within a sphere whose radius is about 0.4 of its atom's shortest bond.", "A label such as O1 counts that element's sites, in the structure's order.", "In our tests on oxides, the gap in r²SCAN with a U missed measured ones by 0.5 eV on average, and was about as often too wide as too narrow."], "caution": "Some of these results are doubtful; see the notes after them.", "values": {"magnetic_order": "antiferromagnetic", "kind_of_order_is_decided_in_this_method": true, "net_moment_μB_per_formula_unit": 0.0, "site_moments_μB": {"Fe": [3.79, -3.79], "O1": [0.13, -0.13], "O3": [0.14, -0.14], "O4": [0.1, -0.1]}, "list_of_orders": [{"order": "the ground state's order (spins opposed in none of the Fe–Fe pairs at 5.59 Å, none at 5.74 Å, none at 6.22 Å and all at 6.84 Å)", "energy_meV_per_magnetic_atom": -1.4}, {"order": "spins opposed in all of the Fe–Fe pairs at 5.59 Å, none at 5.74 Å, all at 6.22 Å and none at 6.84 Å", "energy_meV_per_magnetic_atom": -1.3}, {"order": "spins opposed in none of the Fe–Fe pairs at 5.59 Å, all at 5.74 Å, all at 6.22 Å and all at 6.84 Å", "energy_meV_per_magnetic_atom": -1.3}, {"order": "spins opposed in all of the Fe–Fe pairs at 5.59 Å, all at 5.74 Å, none at 6.22 Å and none at 6.84 Å", "energy_meV_per_magnetic_atom": -1.2}, {"order": "parallel spins", "energy_meV_per_magnetic_atom": 0}]}, "structure": {"cell": {"a": 6.222, "b": 8.763, "c": 6.838, "beta": 99.78}, "sites": [["Na", "2e", 0.0773, 0.25, 0.5035], ["Na", "4f", 0.2521, 0.5331, 0.824], ["Fe", "2e", 0.2857, 0.25, 0.1323], ["B", "2e", 0.4856, 0.25, 0.7756], ["B", "2e", 0.6247, 0.25, 0.4712], ["B", "4f", 0.251, 0.5469, 0.2817], ["O", "2e", 0.2852, 0.25, 0.8586], ["O", "2e", 0.4348, 0.25, 0.5623], ["O", "2e", 0.5755, 0.25, 0.2585], ["O", "4f", 0.132, 0.0819, 0.2199], ["O", "4f", 0.2337, 0.6119, 0.4612], ["O", "4f", 0.3819, 0.6093, 0.1585]], "relaxed_in": "r²SCAN+U (U = 2.5 eV on Fe)", "starting_structure": "a guess, made by putting other elements into another crystal's structure, and relaxing or resizing it with learned potentials"}, "ground_state": {"method": "r²SCAN+U", "program": "dft", "energy_above_hull_meV_per_atom": 0}, "notes_on_the_results": {"notes": ["By their coarse meshes of k-points, the list's energies can be several meV off.", "Spins are parallel out to 6.22 Å, and opposed in all of the Fe–Fe pairs at 6.84 Å and in all at 6.86 Å. The spins form (001) layers 1.8 to 5.0 Å apart, two up and two down.", "This is the lowest state found from 13 collinear starts. The list's distances and energies, per Fe, are from rougher runs with fewer k-points, on the structure relaxed from parallel spins. With the full k-points, and relaxed only where that promised a gain, this state lies 1.4 meV per Fe below parallel spins. Relaxing this order promised next to no gain, so its structure is the one to which the parallel start relaxed. The list leaves out further states, from −0.9 up."]}}